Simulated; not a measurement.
{"formula": "Rb3Pa2UN6", "space_group": "C2/m", "property": "band gap", "method": {"name": "HSE06, without phonons or spin–orbit coupling", "program": "dft", "known_error": "We have no test on such magnets, and in our tests on four magnetic dioxides of actinides HSE06 missed the measured gap by 0.3 eV on average."}, "notes": ["The least direct gap is taken within one spin.", "Spin–orbit coupling, which is left out, splits a partly filled f shell, and may change this gap markedly.", "Coordinates of k are in the reciprocal axes of the conventional cell.", "The remaining notes are on the crystal's structure and ground state.", "Few compounds of Pa have been made, so a missing competing phase is likelier than usual.", "A partly filled 5f shell has several states in r²SCAN, and a calculation can end in one that is up to 0.1 eV per atom above the lowest, with another gap and another ranking of the magnetic orders. In our tests against measurement, r²SCAN bound U₂N₃ too strongly, by 0.12 to 0.15 eV per atom, though it had UN's formation energy right.", "The ground state's moments on uranium are the spins alone, without the orbital moments that spin–orbit coupling brings. The real moments on uranium, and their order, may be quite different, or they may vanish.", "r²SCAN puts the filled 5f levels of uranium too high and the empty ones too low, so the real gap may be much wider than r²SCAN's.", "r²SCAN can choose the wrong magnetic order, or give one to a crystal that really has none."], "caution": "The crystal's structure or ground state is in some doubt; see the notes after the results.", "values": {"band_gap_eV": 2.77, "gap_type": "between opposite spins", "valence_top_at": "zone-boundary point k = (0, 1, 0)", "conduction_bottom_at": "zone-boundary point k = (0, 0, 0.5)", "least_direct_gap_eV": 2.93, "least_direct_gap_at": "zone-boundary point k = (0, 1, 0)", "band_gap_with_spin_orbit_eV": null}, "structure": {"cell": {"a": 6.22, "b": 10.773, "c": 7.015, "beta": 107.19}, "sites": [["Rb", "2a", 0, 0, 0], ["Rb", "4g", 0, 0.3342, 0], ["Pa", "4h", 0, 0.1667, 0.5], ["U", "2d", 0, 0.5, 0.5], ["N", "4i", 0.2205, 0, 0.6523], ["N", "8j", 0.2158, 0.3349, 0.6523]], "relaxed_in": "r²SCAN", "starting_structure": "a calculated one from the Alexandria database"}, "ground_state": {"method": "r²SCAN", "program": "dft", "energy_above_hull_meV_per_atom": 3, "band_gap_eV": 1.01, "band_gap_with_spin_orbit_eV": 0.91, "magnetic_order": "ferromagnetic", "kind_of_order_is_decided_in_this_method": false}, "notes_on_the_results": {"notes": ["The valence top is in the majority spin, and the conduction bottom in the other.", "HSE06 with spin–orbit coupling isn't set up here for magnets. The change that the coupling makes in r²SCAN would leave a gap of 2.67 eV, but what it does to this partly filled shell there needn't hold in HSE06.", "The remaining notes are on the crystal's structure and ground state.", "The magnetic order is undecided, since the lowest states are too close to rank with confidence.", "The gap depends on the order: in r²SCAN and on the same k-points, another state, with opposed spins and no net moment, has a gap that is 0.13 eV wider."]}, "run_times": {"this_property": ["HSE06 single point with band energies, 2 runs (12 atoms, 36 k-points, bands at 4 k-points, spin-polarised): 93 s to 3.0 min each on 16 vCPUs.", "PBEsol+U single point, 2 runs (12 atoms, 18 k-points, spin-polarised): 20 to 22 s each on 4 vCPUs (Intel Xeon).", "PBEsol+U search for the lowest filling of the orbitals (12 atoms, 18 k-points, spin-polarised, light settings): 19 s on 4 vCPUs (Intel Xeon).", "Together these used 77 vCPU-minutes."]}}